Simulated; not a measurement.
{"formula": "FePdPt2O6", "space_group": "Cmmm", "property": "phonon spectrum", "method": {"name": "harmonic phonons by finite displacements in r²SCAN+U", "program": "The DFT code for the forces and phonopy 4.13 for the interpolation, with our own scripts for the force constants and sums", "known_error": "In our tests of r²SCAN on magnetic insulators, mostly with a U, the highest optical frequency at Γ, without any longitudinal shift, was typically 1% from the measured one and at worst 35% (17 crystals), and the entropy, which lacks the spins' part, up to 22% too low (4)."}, "notes": ["The force constants are from frozen waves at 8 distinct wavevectors, on a superlattice that is at least 12 Å across.", "The LO–TO splitting is from Born charges and ε∞ found by perturbation theory with PBEsol+U, on the crystal as relaxed in PBEsol+U, with a U of 3.5 eV on Fe, so the longitudinal modes and the highest frequency are less sure than the rest.", "The optical frequencies at Γ are without the shift of the longitudinal modes.", "The sums over the modes are given whether or not the crystal survives to each temperature, and leave out anharmonicity, thermal expansion and the spins' part.", "An instability between the calculated wavevectors could be missed, as could a weak one to a uniform strain.", "The Debye temperature is that of a Debye spectrum with the same mean frequency, and can lie far from the usual one, which rests on the sound waves.", "The dispersion's lines are in the reciprocal axes of the conventional cell, and run from Γ up to the wave that doubles the primitive cell. A point with * is interpolated, which is least sure for the lowest branches, and can make a real mode imaginary. At ζ = 0 the longitudinal modes have their shift for that direction.", "Wavevectors q are in the reciprocal axes of the conventional cell. After ≡ comes the shortest equivalent one.", "The values leave out spin–orbit coupling.", "The remaining notes are on the crystal's structure and ground state.", "In our tests on oxides, the gap in r²SCAN with a U missed measured ones by 0.5 eV on average, and was about as often too wide as too narrow.", "r²SCAN+U can choose the wrong magnetic order, or give one to a crystal that really has none."], "values": {"has_imaginary_modes": false, "highest_frequency_cm-1": 742, "optical_frequencies_at_gamma_cm-1": [120, 128, 145, 150, 168, 171, 230, 233, 273, 289, 302, 369, 379, 439, 490, 517, 546, 554, 564, 607, 616, 627, 632, 680, 692, 711, 720], "highest_longitudinal_frequency_at_gamma_cm-1": 723, "frequencies_at_zone_boundary_cm-1": {"q = (1, 0, 0) ≡ (0, 1, 0)": [49, 71, 114, 128, 138, 141, 157, 158, 163, 194, 206, 226, 309, 345, 368, 434, 442, 462, 465, 553, 566, 583, 586, 595, 609, 646, 690, 694, 713, 728], "q = (1/2, 1/2, 0)": [65, 83, 87, 102, 132, 148, 154, 161, 169, 182, 218, 260, 313, 335, 348, 393, 449, 462, 492, 550, 554, 568, 588, 610, 637, 652, 685, 696, 715, 721], "q = (1, 0, 1/2)": [118, 121, 153, 160, 165, 192, 195, 214, 217, 254, 272, 276, 296, 311, 393, 424, 460, 495, 519, 548, 557, 571, 575, 583, 621, 627, 641, 659, 711, 734], "q = (1/2, 1/2, 1/2)": [125, 141, 154, 154, 168, 169, 183, 207, 212, 236, 262, 272, 293, 369, 422, 428, 444, 469, 486, 518, 521, 570, 579, 602, 638, 643, 643, 650, 725, 727], "q = (0, 0, 1/2)": [126, 150, 152, 163, 165, 170, 188, 206, 218, 226, 258, 267, 271, 403, 417, 435, 444, 462, 500, 513, 518, 525, 592, 610, 612, 642, 646, 662, 704, 742]}, "dispersion_cm-1": {"(ζ, 0, 0)": {"ζ = 0": [0, 0, 0, 128, 130, 145, 150, 168, 171, 230, 233, 273, 289, 302, 369, 379, 439, 490, 520, 546, 554, 564, 607, 616, 632, 654, 680, 692, 711, 723], "ζ = 1/2*": [68, 69, 89, 122, 127, 133, 147, 162, 165, 209, 217, 252, 306, 335, 348, 406, 435, 469, 492, 550, 551, 569, 594, 606, 634, 658, 684, 696, 712, 724], "ζ = 1": [49, 71, 114, 128, 138, 141, 157, 158, 163, 194, 206, 226, 309, 345, 368, 434, 442, 462, 465, 553, 566, 583, 586, 595, 609, 646, 690, 694, 713, 728]}, "(0, ζ, 0)": {"ζ = 0": [0, 0, 0, 120, 128, 150, 156, 168, 171, 233, 235, 277, 289, 302, 369, 379, 440, 490, 517, 554, 554, 564, 607, 616, 627, 632, 680, 703, 711, 720], "ζ = 1/2*": [27, 54, 99, 122, 125, 140, 148, 161, 171, 203, 222, 261, 299, 355, 359, 374, 452, 475, 495, 555, 561, 571, 600, 605, 617, 640, 687, 694, 717, 721], "ζ = 1": [49, 71, 114, 128, 138, 141, 157, 158, 163, 194, 206, 226, 309, 345, 368, 434, 442, 462, 465, 553, 566, 583, 586, 595, 609, 646, 690, 694, 713, 728]}, "(0, 0, ζ)": {"ζ = 0": [0, 0, 0, 120, 128, 145, 159, 169, 171, 230, 233, 273, 289, 302, 369, 385, 439, 490, 517, 546, 554, 564, 607, 627, 632, 657, 680, 692, 711, 720], "ζ = 1/4*": [68, 68, 126, 141, 157, 173, 184, 199, 203, 211, 214, 254, 302, 363, 376, 427, 450, 482, 490, 524, 554, 557, 605, 621, 635, 637, 661, 685, 693, 726], "ζ = 1/2": [126, 150, 152, 163, 165, 170, 188, 206, 218, 226, 258, 267, 271, 403, 417, 435, 444, 462, 500, 513, 518, 525, 592, 610, 612, 642, 646, 662, 704, 742]}}, "density_of_states": {"bin_width_cm-1": 40, "percent_of_modes": [0, 2, 4, 12, 10, 7, 5, 3, 2, 4, 5, 7, 4, 6, 7, 7, 7, 7, 2]}, "mean_frequency_cm-1": 393, "mean_frequency_by_element_cm-1": {"Fe": 170, "Pd": 219, "Pt": 204, "O": 522}, "debye_temperature_of_the_mean_frequency_K": 754, "widest_gap_cm-1": 0, "zero_point_energy_meV_per_atom": 73.1, "vibrational_free_energy_meV_per_atom": {"50 K": 73, "100 K": 72, "200 K": 64, "298 K": 49, "600 K": -31, "1000 K": -191}, "vibrational_entropy_J_per_K_mol_atoms": {"50 K": 1.0, "100 K": 4.1, "200 K": 11.2, "298 K": 17.6, "600 K": 32.2, "1000 K": 44.2}, "isochoric_heat_capacity_J_per_K_mol_atoms": {"50 K": 2.4, "100 K": 7.0, "200 K": 13.9, "298 K": 18.1, "600 K": 22.8, "1000 K": 24.1}, "isochoric_specific_heat_at_298_K_J_per_g_K": 0.28, "mean_on_site_force_constant_N_per_m": {"Fe": 104, "Pd": 403, "Pt": 661, "O": 278}, "rms_displacement_along_one_axis_at_298_K_Å": {"Fe": 0.08, "Pd": 0.056, "Pt": 0.05, "O": 0.068}, "rms_displacement_along_one_axis_at_0_K_Å": {"Fe": 0.044, "Pd": 0.03, "Pt": 0.024, "O": 0.049}, "rms_displacement_by_axis_at_298_K_Å": {"Fe": {"a": 0.093, "b": 0.074, "c": 0.072}, "Pd": {"a": 0.053, "b": 0.052, "c": 0.062}, "Pt": {"a": 0.048, "b": 0.052, "c": 0.049}, "O": {"a": 0.067, "b": 0.067, "c": 0.07}}}, "structure": {"cell": {"a": 7.1, "b": 10.017, "c": 3.155}, "sites": [["Fe", "2a", 0, 0, 0], ["Pd", "2b", 0.5, 0, 0], ["Pt", "4f", 0.25, 0.25, 0.5], ["O", "4j", 0, 0.151, 0.5], ["O", "8p", 0.2113, 0.372, 0]], "relaxed_in": "r²SCAN+U (U = 2.5 eV on Fe)", "starting_structure": "a calculated one from the Open Quantum Materials Database"}, "ground_state": {"method": "r²SCAN+U", "program": "dft", "energy_above_hull_meV_per_atom": 8, "magnetic_order": "antiferromagnetic"}, "notes_on_the_results": {"notes": ["The zone's boundary is listed only where a wave doubles the cell. The softest mode there has 83% of its kinetic energy on Pt and 17% on O, and moves the atoms mostly along c.", "The spectrum has no gap wider than 6 cm⁻¹.", "The forces are those of its calculated antiferromagnetic order at 0 K."]}, "run_times": {"this_property": ["r²SCAN+U single point, 66 runs (spin-polarised): from 22 s (20 atoms, 256 k-points) to 4.2 min (40 atoms, 128 k-points) on 16 vCPUs (AMD EPYC), summing to 3.0 h.", "PBEsol+U single point, 4 runs (20 atoms, spin-polarised): from 10 s (3×3×3 k-mesh, light settings) to 17 s (48 k-points) on 4 vCPUs (AMD EPYC), summing to 56 s.", "PBEsol+U single point, 2 runs (20 atoms, spin-polarised): 11 s (192 k-points) and 16 s (6×6×6 k-mesh) on 16 vCPUs (AMD EPYC).", "PBEsol+U search for the lowest filling of the orbitals, 2 runs (20 atoms, 16 k-points, spin-polarised, light settings): 12 to 40 s each on 4 vCPUs (AMD EPYC).", "PBEsol+U relaxation (20 atoms, 75 k-points, spin-polarised, 5 steps): 17 s on 16 vCPUs (AMD EPYC).", "PBEsol+U single point with band energies, 2 runs (20 atoms, 192 k-points, spin-polarised): 11 s (bands at 18 k-points) and 31 s (bands at 103 k-points) on 16 vCPUs (AMD EPYC).", "PBEsol+U DFPT permittivity and Born charges with their ground state (20 atoms, 192 k-points, further k-points of its own for the field's response, spin-polarised): 2.7 min on 16 vCPUs (AMD EPYC).", "phonopy, phonon spectrum and thermal properties from given force constants (10 atoms): 2 s on 4 vCPUs (AMD EPYC).", "phonopy, phonon density of states from given force constants (10 atoms): 2 s on 4 vCPUs (AMD EPYC).", "phonopy, phonon dispersion from given force constants (10 atoms): 1 s on 4 vCPUs (AMD EPYC).", "Together these used 49 vCPU-hours."]}}